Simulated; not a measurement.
{"formula": "MgRuO4", "space_group": "P2/c", "property": "effective masses", "method": {"name": "r²SCAN without spin–orbit coupling or phonons, as the bare bands' conductivity masses, averaged over each edge's carriers at 300 K", "program": "The DFT code and BoltzTraP2 26.3.1", "known_error": "We have no test on magnets or on bands as narrow as its electrons' and holes', whose masses depend strongly on the functional, and whose real carriers often hop as small polarons."}, "notes": ["A carrier's mass is the harmonic mean over directions.", "The distance to the next band is the least at one k-point, among the states within 0.1 eV of the edge.", "The moments are held in their order, which a real crystal may have lost at 300 K. Another order, even of nearly the same energy, can halve or double a heavy mass.", "The magnetic cell is 4 times as large as the crystal's primitive cell. That folds the bands, so the next band can be the same one, brought from another wavevector.", "The remaining notes are on the crystal's structure and ground state.", "r²SCAN can choose the wrong magnetic order, or give one to a crystal that really has none."], "caution": "Some of these results are doubtful; see the notes after them.", "structure": {"cell": {"a": 4.637, "b": 5.502, "c": 5.048, "beta": 92.88}, "sites": [["Mg", "2e", 0, 0.1655, 0.25], ["Ru", "2f", 0.5, 0.6623, 0.25], ["O", "4g", 0.236, 0.1328, 0.6066], ["O", "4g", 0.2881, 0.3834, 0.0701]], "relaxed_in": "r²SCAN", "starting_structure": "a calculated one from the Open Quantum Materials Database"}, "values": {"electron_mass_mₑ": 3.4, "electron_masses_by_direction_mₑ": {"at 38° from a": 2.3, "at 38° from the normal to the ab plane": 4.4, "along b": 4.6}, "electron_density_of_states_mass_mₑ": 3.0, "effective_density_of_conduction_states_at_300_K_per_cm3": 1.3e+20, "distance_to_the_next_conduction_band_of_its_spin_eV": 0.1, "hole_mass_mₑ": 7.1, "hole_masses_by_direction_mₑ": {"along b": 4.2, "at 11° from the normal to the ab plane": 7.2, "at 11° from a": 20}, "hole_density_of_states_mass_mₑ": 7.6, "effective_density_of_valence_states_at_300_K_per_cm3": 5.2e+20, "distance_to_the_next_valence_band_of_its_spin_eV": 0.0}, "ground_state": {"method": "r²SCAN", "program": "dft", "energy_above_hull_meV_per_atom": 43, "magnetic_order": "antiferromagnetic"}, "notes_on_the_results": {"notes": ["The gap of these bands, 0.21 eV, is well under HSE06's, 1.40, but HSE06 can overstate the gaps of such compounds, so either may be the nearer.", "The real crystal may be a metal, without these band edges.", "The remaining notes are on the crystal's structure and ground state.", "In its magnetic order, a distortion shifts atoms by up to 0.07 Å, which is averaged out in the structure that is given.", "Without a U, the gap in r²SCAN of a compound with moments on an open d shell can be several times too narrow.", "The ground state leaves out spin–orbit coupling, which is strong on Ru, and can change or remove the moments, and with them the order and any gap."]}, "run_times": {"this_property": ["r²SCAN single point with band energies, 8 runs (48 atoms, 80 k-points, spin-polarised): from 28 s (bands at 1 k-point) to 2.0 min (bands at 160 k-points) on 16 vCPUs, summing to 12 min.", "BoltzTraP2, band interpolation and Boltzmann transport (48 atoms, 24 bands, 373 irreducible k-points): 7 s on 4 vCPUs (AMD EPYC).", "Together these used 3.2 vCPU-hours."]}}